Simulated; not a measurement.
{"formula": "NbVCo", "space_group": "Imma", "property": "magnetic moments under pressure", "method": {"name": "r²SCAN, from cells of slightly less and more volume with the shape and atoms relaxed, at 0 K", "program": "dft", "known_error": "In our tests of r²SCAN on three strongly magnetic metals, the net moment's fall with pressure was within 12% of the measured one in two of them, but three times too small in YFe₂, and in 29 crystals whose d ln m/d ln V was 1 or more, another meta-GGA found no magnetic order in half, and typically differed by a factor of two in the rest."}, "notes": ["The remaining notes are on the crystal's structure and ground state.", "r²SCAN puts the magnetic metals Cr, Fe and Co too low in energy beside many of their compounds, so one that has been made can seem unstable, most of all where that element is among its competing phases.", "r²SCAN can give a metal moments that are too large, or that the real one lacks, and can choose the wrong order."], "values": {"log_moment_slope_with_log_volume": 6.23, "hydrostatic_bulk_modulus_GPa": 202}, "structure": {"cell": {"a": 4.818, "b": 5.018, "c": 6.834}, "sites": [["Nb", "4e", 0, 0.25, 0.6229], ["V", "4c", 0.25, 0.25, 0.25], ["Co", "4a", 0, 0, 0]], "relaxed_in": "r²SCAN", "starting_structure": "a calculated one from the Alexandria database"}, "ground_state": {"method": "r²SCAN", "program": "dft", "energy_above_hull_meV_per_atom": 20, "magnetic_order": "antiferromagnetic"}, "notes_on_the_results": {"notes": ["With 2% less and more volume (steps of 0.02 in ln V), and the shape and atoms relaxed, in the same magnetic order, the pressure changes by +4.23 and −3.85 GPa, which is a bulk modulus of 202 GPa. Each 1% of volume changes a by 0.32%, b by 0.37% and c by 0.31%.", "The integral of the spin density's size, which is 0.33 μB per atom, changes by −12.62% when squeezed and by +12.28% when stretched, so d ln m/d ln V is 6.23."]}, "run_times": {"this_property": ["r²SCAN relaxation in a fixed cell, 6 runs (6 atoms, 10×10×10 k-mesh, spin-polarised): from 18 s (3 steps) to 35 s (2 steps) on 16 vCPUs, summing to 2.9 min."]}}